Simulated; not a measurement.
{"formula": "BaTiIrO6", "space_group": "P312", "property": "effective masses", "method": {"name": "r²SCAN without spin–orbit coupling or phonons, as the bare bands' conductivity masses, averaged over each edge's carriers at 300 K", "program": "The DFT code and BoltzTraP2 26.3.1", "known_error": "We have no test on magnets or on bands as narrow as its electrons' and holes', whose masses depend strongly on the functional, and whose real carriers often hop as small polarons."}, "notes": ["A carrier's mass is the harmonic mean over directions.", "The distance to the next band is the least at one k-point, among the states within 0.1 eV of the edge.", "The masses are averaged over magnetic domains.", "Spin–orbit coupling on its heavy atoms can change the masses markedly.", "The moments are held in their order, which a real crystal may have lost at 300 K. Another order, even of nearly the same energy, can halve or double a heavy mass.", "The remaining notes are on the crystal's structure and ground state.", "With spin–orbit coupling a gap in r²SCAN is usually too narrow, so it needn't be nearer the real one than the gap without.", "The magnetic orders were compared without spin–orbit coupling, which is strong on Ir, and can change which is lowest.", "r²SCAN can choose the wrong magnetic order, or give one to a crystal that really has none."], "caution": "Some of these results are doubtful; see the notes after them.", "values": {"electron_mass_mₑ": 4.2, "electron_masses_by_direction_mₑ": {"in the ab plane": 5.0, "along c": 3.1}, "electron_density_of_states_mass_mₑ": 5.0, "effective_density_of_conduction_states_at_300_K_per_cm3": 2.8e+20, "distance_to_the_next_conduction_band_of_its_spin_eV": 0.13, "hole_mass_mₑ": 10, "hole_masses_by_direction_mₑ": {"in the ab plane": 8.8, "along c": 14}, "hole_density_of_states_mass_mₑ": 14, "effective_density_of_valence_states_at_300_K_per_cm3": 1.3e+21, "distance_to_the_next_valence_band_of_its_spin_eV": 0.05}, "structure": {"cell": {"a": 5.192, "c": 5.76}, "sites": [["Ba", "1a", 0, 0, 0], ["Ti", "1d", "1/3", "2/3", 0.5], ["Ir", "1f", "2/3", "1/3", 0.5], ["O", "6l", 0.3868, 0.0052, 0.6881]], "relaxed_in": "r²SCAN", "starting_structure": "a calculated one from the Alexandria database"}, "ground_state": {"method": "r²SCAN", "program": "dft", "energy_above_hull_meV_per_atom": 35, "magnetic_order": "antiferromagnetic", "kind_of_order_is_decided_in_this_method": false}, "notes_on_the_results": {"notes": ["The gap of these bands, 0.83 eV, is well under HSE06's, 2.00, so their edges may be other states than the real ones, or have other shapes.", "The magnetic cell is twice as large as the crystal's primitive cell. That folds the bands, so the next band can be the same one, brought from another wavevector.", "The remaining notes are on the crystal's structure and ground state.", "The magnetic order is undecided, since the states that were compared may fill their orbitals differently.", "Without a U, the gap in r²SCAN of a compound with moments on an open d shell can be several times too narrow."]}, "run_times": {"this_property": ["r²SCAN single point with band energies, 5 runs (18 atoms, 150 k-points, spin-polarised): from 25 s (bands at 1 k-point) to 89 s (bands at 320 k-points) on 16 vCPUs (AMD EPYC), summing to 4.6 min.", "BoltzTraP2, band interpolation and Boltzmann transport (18 atoms, 12 bands, 318 irreducible k-points): 5 s on 4 vCPUs (AMD EPYC).", "Together these used 74 vCPU-minutes."]}}